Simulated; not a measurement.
{"formula": "PbCuTe2O7", "space_group": "Pbcm", "property": "band gap", "method": {"name": "HSE06, without phonons or spin–orbit coupling, but for the values that name the coupling", "program": "dft", "known_error": "In our tests on nine magnetic oxides of copper, HSE06's gap was always wider than the measured one, by 1.4 eV on average."}, "notes": ["Whether the gap is direct is judged in the zone of the magnetic cell, which is twice as large as the crystal's primitive cell and folds its bands.", "Excitations within a partly filled d shell can absorb light far below this gap.", "That is with the moments along c, and is only an estimate, since a magnet's band edges may be other states in the two methods.", "The remaining notes are on the crystal's structure and ground state.", "r²SCAN can choose the wrong magnetic order, or give one to a crystal that really has none."], "values": {"band_gap_eV": 3.49, "gap_type": "indirect", "least_direct_gap_eV": 3.52, "band_gap_with_spin_orbit_eV": 3.48, "sizes_of_the_largest_moments_within_atomic_spheres_μB": {"Cu": 0.75}}, "structure": {"cell": {"a": 7.205, "b": 15.214, "c": 5.472}, "sites": [["Pb", "4d", 0.2199, 0.0354, 0.25], ["Cu", "4d", 0.2562, 0.6121, 0.25], ["Te", "4d", -0.0009, 0.8283, 0.25], ["Te", "4d", 0.4935, 0.3256, 0.25], ["O", "4c", 0.1088, 0.25, 0], ["O", "4d", 0.2386, 0.3878, 0.25], ["O", "4d", 0.2316, 0.7697, 0.25], ["O", "8e", 0.0716, 0.589, 0.502], ["O", "8e", 0.4474, 0.5986, 0.0056]], "relaxed_in": "r²SCAN", "starting_structure": "a measured one from the Crystallography Open Database"}, "ground_state": {"method": "r²SCAN", "program": "dft", "energy_above_hull_meV_per_atom": 0, "band_gap_eV": 1.59, "band_gap_with_spin_orbit_eV": 1.58, "magnetic_order": "antiferromagnetic"}, "notes_on_the_results": {"notes": ["The gap with spin–orbit coupling is HSE06's, less the 0.01 eV that the coupling takes from the gap in r²SCAN on this structure."]}, "run_times": {"this_property": ["HSE06 single point with band energies (88 atoms, 4 k-points, bands at 1 k-point, spin-polarised): 97 s on 32 vCPUs (AMD EPYC)."]}}